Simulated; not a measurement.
{"formula": "Ru", "space_group": "P6_3/mmc", "property": "the elastic constants, and the bulk, shear and Young's moduli", "method": {"name": "small strains, starting from the crystal as relaxed in r²SCAN+D4", "program": "our DFT code", "run_in": "r²SCAN+D4", "as_run": ["Our DFT code strained the relaxed crystal, in r²SCAN+D4."], "in_general": "The cell is strained slightly along each independent direction, its atoms are relaxed, and the elastic constants are read from the stresses, in the ground state's own method and magnetic order. The moduli are Hill's means for a dense polycrystal at 0 K. They say how a perfect crystal gives at first, and nothing of when it yields or breaks. Our DFT code, VASP or ABINIT gives the forces and stresses, and our own scripts fit the constants to them. Outside our DFT code they also relax the atoms, and they correct VASP's stress for its cutoff."}, "notes": ["Our DFT code strained the relaxed crystal, in r²SCAN+D4."], "structure": {"cell": {"a": 2.699, "c": 4.255}, "sites": [["Ru", "2c", "1/3", "2/3", 0.25]], "relaxed_in": "r²SCAN+D4", "starting_structure": "a measured one from the Crystallography Open Database"}, "values": {"bulk_modulus_in_GPa": 346, "shear_modulus_in_GPa": 213, "Young's_modulus_in_GPa": 530}, "notes_on_the_results": {"notes": ["Elastic constants in GPa (atoms relaxed under strains of about 2%, x along a and y in the plane of a and b): C₁₁ = 622, C₁₂ = 204, C₁₃ = 191, C₃₃ = 705, C₄₄ = 201.", "A polycrystal, by Hill's mean: bulk modulus 346 GPa, shear modulus 213 GPa, Young's modulus 530 GPa, Poisson's ratio 0.25.", "A scan of these strained cells with the program dftd4 found no sharp step in D4."]}, "run_times": {"this_calculation": ["Our DFT code, r²SCAN+D4 relaxation in a fixed cell for the elastic constants, 5 runs (2 atoms, 17,100 k-points): from 5 s (1 step) to 44 s (3 steps) on 16 vCPUs, summing to 89 s.", "dftd4, D4 dispersion coefficients under strain (2 atoms): 1 s on 4 vCPUs (Intel Xeon).", "Together these used 24 vCPU-minutes."]}}